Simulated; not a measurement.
{"formula": "AgMg2InSe4", "space_group": "I-42m", "property": "Pockels effect", "method": {"name": "r²SCAN perturbation theory for χ⁽²⁾, the Raman tensors and the Born charges, and r²SCAN+rVV10 finite displacements for the vibrations at Γ, in a clamped cell at 0 K and at low optical frequency", "program": "The DFT code, with our own scripts for combining those by Veithen, Gonze and Ghosez's formula", "known_error": "In our tests on ten bulk crystals with gaps over 1.5 eV in r²SCAN, a main entry was typically 16% from the measured one and 0.6 to 1.3 times it, but three or four times off against films of AlN and GaN, and other entries were rougher."}, "notes": ["r is in Voigt's notation, with x, y and z along a, b and c. Symmetry gives the entries that aren't listed, and all change sign in the inverted crystal.", "Each largest value is over all polarisations of the light and directions of the field. The field's sense, which isn't given, is the one that makes r positive, and its parts' signs follow that.", "A field E changes the refractive index n by −n³rE/2.", "The remaining notes are on the crystal's structure and ground state.", "r²SCAN+rVV10 puts Cu's and Ag's filled d levels too high, so such a compound's gap is typically 0.6 to 1.1 eV too narrow, and can close."], "structure": {"cell": {"a": 6.051, "c": 11.708}, "sites": [["Ag", "2a", 0, 0, 0], ["Mg", "4d", 0, 0.5, 0.25], ["In", "2b", 0, 0, 0.5], ["Se", "8i", 0.2457, 0.2457, 0.371]], "relaxed_in": "r²SCAN+rVV10", "starting_structure": "a calculated one from the Alexandria database"}, "values": {"largest_r_pm_per_V": 2.44, "largest_n3r_pm_per_V": 32.5, "largest_n3r_over_the_permittivity_along_the_field_pm_per_V": 3.98, "of_the_largest_r": {"light_polarised": "at θ = 63° from z and φ = 45° from x", "field": "at θ = 40° from z and φ = 45° from x", "electrons_part_pm_per_V": 1.68, "ions_part_pm_per_V": 0.77, "clamped_permittivity_along_the_field": 8.17, "vibrations_that_give_most": [{"frequency_cm-1": 141, "part_pm_per_V": 1.0, "kinetic_energy": "54% on Se, 28% on Ag and 17% on In"}, {"frequency_cm-1": 215, "part_pm_per_V": -0.31, "kinetic_energy": "62% on Se and 37% on In"}]}, "r_pm_per_V": {"r63": 2.36, "r41": 1.94}, "electrons_parts_pm_per_V": {"r63": 1.47, "r41": 1.51}, "ions_parts_pm_per_V": {"r63": 0.89, "r41": 0.43}, "refractive_indices_for_light_polarised": {"across c": 2.376, "along c": 2.344}}, "ground_state": {"method": "r²SCAN+rVV10", "program": "dft", "energy_above_hull_meV_per_atom": 17, "magnetic_order": "none"}, "notes_on_the_results": {"notes": ["The electrons' response keeps r²SCAN's own gap, which is about 1.7 eV on its k-mesh, though a mesh can miss the band edges. The cell is clamped, as above its acoustic resonances, so the part that a piezoelectric strain adds is left out.", "The product n³r is largest for about the same light and field as r.", "The ratio of n³r to the clamped permittivity along the field is largest for about the same light and field as r."]}, "run_times": {"this_property": ["r²SCAN DFPT Raman tensors and χ⁽²⁾ with their ground state (8 atoms, 4×4×4 k-mesh, 6×6×6 k-mesh for the density and further k-points of its own for the field's response): 2.6 min on 16 vCPUs (AMD EPYC).", "r²SCAN+rVV10 finite-difference Γ-point phonons with their ground state (8 atoms, 75 k-points): 38 s on 16 vCPUs (AMD EPYC).", "r²SCAN DFPT permittivity and Born charges with their ground state (8 atoms, 75 k-points, 75-point k-mesh for the density and further k-points of its own for the field's response): 56 s on 4 vCPUs (AMD EPYC).", "Together these used 56 vCPU-minutes."]}}